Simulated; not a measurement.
{"formula": "Sr3AlSb3", "space_group": "Pnma", "property": "refractive index and optical absorption", "method": {"name": "r²SCAN+rVV10 by independent particles, moved to HSE06's gap, without excitons, local fields, phonons or spin–orbit coupling", "program": "dft", "known_error": "In our tests on 54 crystals with direct gaps over 1.2 eV, it missed the refractive index measured below the gap by 3% on average, while Abbe numbers were about a quarter too high, and absorption near the edge was often only half the measured."}, "notes": ["If p, d or f levels of Sb form a band edge, spin–orbit coupling mixes them, which can brighten a weak or forbidden transition, though not one that parity forbids, and can shrink the spread between polarisations.", "The remaining notes are on the crystal's structure and ground state.", "Without spin–orbit coupling, a narrow gap in r²SCAN+rVV10 of a compound of Sb, Te, Hg or Tl can be too wide as well as too narrow.", "With spin–orbit coupling a gap in r²SCAN+rVV10 is usually too narrow, so it needn't be nearer the real one than the gap without."], "caution": "Some of these results are doubtful; see the notes after them.", "structure": {"cell": {"a": 13.489, "b": 4.672, "c": 14.79}, "sites": [["Sr", "4c", 0.065, 0.25, 0.1085], ["Sr", "4c", 0.2727, 0.25, 0.2807], ["Sr", "4c", 0.355, 0.25, 0.9918], ["Al", "4c", 0.0675, 0.25, 0.7039], ["Sb", "4c", 0.0345, 0.25, 0.3451], ["Sb", "4c", 0.1082, 0.25, 0.8856], ["Sb", "4c", 0.2467, 0.25, 0.619]], "relaxed_in": "r²SCAN+rVV10", "starting_structure": "a guess, made by putting other elements into another crystal's structure, and relaxing or resizing it with learned potentials"}, "values": {"refractive_index_at_long_wavelengths": 3.11, "electronic_permittivity": 9.7, "refractive_index_at_589_nm": 3.99, "refractive_index_at_589_nm_by_polarisation": {"along a": 3.77, "along b": 3.96, "along c": 4.22}, "birefringence_at_long_wavelengths": 0.13, "birefringence_at_589_nm": 0.449, "abbe_number": null, "onset_of_direct_absorption_at_1_per_μm_eV": 1.13, "onset_above_band_gap_eV": 0.38, "onset_of_direct_absorption_at_10_per_μm_eV": 2.16, "direct_absorption_at_589_nm_per_μm": 6.1, "efficiency_of_an_ideal_solar_cell_0.5_μm_thick_by_direct_absorption_percent": 18.2}, "ground_state": {"method": "r²SCAN+rVV10", "program": "dft", "energy_above_hull_meV_per_atom": 12, "magnetic_order": "none"}, "notes_on_the_results": {"notes": ["Every transition is moved up by 0.21 eV, which makes the least direct gap 0.75 eV, as in HSE06. That is also its band gap.", "The transition across r²SCAN+rVV10's least direct gap, at Γ, is forbidden or nearly so: its Kane energy 2|p|²/m is under 0.01 eV. The first transition at that point whose mean Kane energy is 1 eV or more lies 1.14 eV higher.", "Direct absorption that is under 1 per μm, but can still matter in a thick piece, begins at the least direct gap of 0.75 eV.", "Some polarisation reaches 1 per μm at 1.06 eV, and at 1.33 eV all of them do, a spread of 0.26 eV. By axis, it is first reached at 1.33 eV along a, 1.06 eV along b and 1.25 eV along c.", "Up to 8 eV, the mean ε₂, smoothed by 0.1 eV, has a peak of 17 at 3.3 eV.", "Light of 589 nm lies above the direct gap, so the index there is the real part of a complex one, which we haven't tested and which can change fast with the wavelength. The mean index rises by 0.4106 from 656 to 486 nm, for an Abbe number of 7.3, which doesn't count, since the crystal absorbs at or near those wavelengths.", "Sunlight (AM1.5G) offers 57.6 mA/cm² above the band gap of 0.75 eV, of which a film 500 nm thick on a mirror, with no reflection at its front, absorbs 42.5. With only the radiative loss of a perfect absorber with that gap, a film's efficiency would be 18.2%.", "Spin–orbit coupling, which is left out, narrows the least direct gap by 0.17 eV, and may move the onsets by as much. The absorption at 589 nm could then be much stronger.", "The onsets share the error of HSE06's gap. In our tests on 27 semiconductors to which it gave under 1 eV, HSE06 missed the measured gap by 0.2 eV on average.", "The remaining notes are on the crystal's structure and ground state.", "The crystal lies 12 meV per atom above another structure of this formula, one from the Materials Project in space group Cmce.", "The ground state's band edges weren't searched for again with spin–orbit coupling, so its gap with that may be too wide."]}, "run_times": {"this_property": ["HSE06 single point with band energies (28 atoms, 6 k-points, bands at 4 k-points): 25 s on 32 vCPUs (Intel Xeon).", "r²SCAN+rVV10 single point with independent-particle optics (28 atoms, 40 k-points, 20-point k-mesh for the optics, 376 bands, k·p interpolation between the k-points): 98 s on 16 vCPUs (Intel Xeon).", "r²SCAN+rVV10 single point with independent-particle optics (28 atoms, 40 k-points, 1 k-point for the optics, 106 empty bands): 77 s on 16 vCPUs (Intel Xeon).", "Together these used 60 vCPU-minutes."]}}